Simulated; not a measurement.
{"title": "Later ligand exchange, on Si(100)-(2×1), with one OH and one H on each dimer, and every OH on the same side of the row: first Hf(NEtMe)₄ binds at O–H and loses NEtMe as HNEtMe; and in this step the grafted group loses NEtMe as HNEtMe to another O–H", "sort": "later ligand exchange", "process": "Steps of this sort occur in a precursor's half-cycle of atomic layer deposition. These molecules and this surface are one of many combinations that were calculated for comparison, and need not be a working process.", "equation": "O–H* + O–Hf(NEtMe)₃* → (O)₂Hf(NEtMe)₂* + HNEtMe", "notation": "A star marks what is bound to the surface. The atoms before a grafted atom count the surface's hydrogens that its ligands have taken, and it may be bonded to more. NEtMe is ethylmethylamido.", "surface": "Si(100)-(2×1), with one OH and one H on each dimer, and every OH on the same side of the row, carrying the product of O–H* + Hf(NEtMe)₄ → O–Hf(NEtMe)₃* + HNEtMe. Its Hf atom is bonded to one O of the face's own", "molecules": ["Hf(NEtMe)₄, tetrakis(ethylmethylamido)hafnium (TEMAH)", "HNEtMe, ethylmethylamine"], "series": [{"series": "on several surfaces: first Hf(NEtMe)₄ binds at X–H and loses NEtMe as HNEtMe; and in this step the grafted group loses NEtMe as HNEtMe to another X–H", "what_changes": "the surface", "here": "Si(100)-(2×1), with one OH and one H on each dimer, and every OH on the same side of the row"}, {"series": "on Si(100)-(2×1), with one OH and one H on each dimer, and every OH on the same side of the row: first HfL₄ binds at O–H and loses L as HL; and in this step the grafted group loses L as HL to another O–H", "what_changes": "the ligand L", "here": "NEtMe"}, {"series": "on Si(100)-(2×1), with one OH and one H on each dimer, and every OH on the same side of the row: Hf(NEtMe)₄ loses one NEtMe after another, the first as it arrives from the gas", "what_changes": "the number of ligands already lost", "here": 1}], "method": {"slab": "The slab was cut from the bulk crystal, with 7 atomic layers and an H-capped back. The lowest 2 layers and their H are held. The best arrangements from annealing with the learned potential PET-MAD-S were at most 0.01 eV lower in DFT. The cell has r²SCAN+rVV10's own lattice constants. For this record DFT relaxed all but the 32 held atoms of the slab's 120 (HfSi₅₆C₉H₄₇N₃O₄), in a periodic cell of 10.87 by 10.87 Å at 90° (1.18 nm²) that is 27.5 Å high.", "dft": "Plane-wave PAW DFT in our DFT code, with a cutoff of 540 eV (around which the plane waves fade out), a 2×2 mesh of k-points shifted from Γ by 0.5 and 0.5 of a step, Gaussian smearing of 0.01 eV and a dipole correction. Each gas is one molecule in a box, at the same cutoff. Structures were converged on r²SCAN+rVV10's own forces, to 0.03 eV/Å unless a doubt says otherwise, by our optimiser, in which a learned potential only chooses the next point. Each energy is then a single point with a search for lower electronic states, magnetic ones included. The values in HSE06-D3(BJ), rev-vdW-DF2, RPBE and ωB97M-V are such single points on r²SCAN+rVV10's structures, and not those methods' own minima or saddles. RPBE has no dispersion term, so can put a state that dispersion binds, as it does a large adsorbed molecule, far too high.", "search": "Paths were searched with the potential PET-MAD (PET-MAD-S 1.6, learned from r²SCAN without spin), with D3(BJ) added. From 6 choices of reacting atoms it relaxed 224 poses with the bonds half made, tried to climb from 32 of them to saddles, and drove the bonds from 20 other starts, and found 34 paths, repeats included. A second learned potential made 192 further searches for saddles. The path that is given began as the second potential's proposal. 5 of the lowest paths were then tried in DFT. The record gives one that runs downhill from the gas if there is one, and otherwise the lowest, preferring those without side reactions. Each saddle has a negative curvature in DFT, and was followed down on both sides. A lower path, or another reaction altogether, may exist.", "zero_point_terms": "They are harmonic, from the vibrations of 19 atoms at and around the reacting bonds, with all the others held. Each is for r²SCAN+rVV10's own states, and needn't suit a method whose value is between others. None is given for a value whose free molecule isn't wholly among those atoms.", "warnings": "The optimiser's points go through the program's interface for dynamics, which can warn of a trajectory's energy whenever the search jumps to an unrelated structure. A real change of electronic state at a given structure shows against its single point, and is then listed as a doubt."}, "known_errors": ["This sort of step missed our check against measurements. Against 4 measured apparent activation energies, of silanes with silica's OH and of water with Al–CH₃, with zero-point terms added, r²SCAN+rVV10 was off by 0.27 eV on average (31% of their mean size), and too low in 2. On the same structures the error was 0.26 eV (30%) in HSE06-D3(BJ), 0.28 eV (33%) in rev-vdW-DF2, 0.48 eV (56%) in RPBE. Of 5 differences over 0.3 eV between those cases, r²SCAN+rVV10 had the right sign in 3, and was off by 0.45 eV (55%) on average. One reference was measured in supercritical CO₂, and one is our slope through two measured rates. No barrier of a metal precursor, or on a nitride, was checked. As a rough test of energies, one molecule's ligand exchanges in r²SCAN+rVV10 released this share of a whole cycle's measured heat, which includes the film's condensation: 72% for Al₂O₃.", "In 97 random steps of this kind, searched with one potential, a second search with twice the tries found a path more than 0.1 eV lower, or one with no barrier, in 16, where barriers averaged 0.9 eV. Three slower ones hadn't ended, and neither search can find a mechanism that wasn't among its routes.", "On our structures, mostly of non-metals, VASP's single points repeated 133 of r²SCAN+rVV10's barriers to 0.008 eV on average (1% of their mean size), and 159 reaction energies to 0.012 eV (1%). A finer k-mesh moved such values by under 0.01 eV on average (under 1%), and by 0.17 eV at most.", "Energies are electronic ones, extrapolated to no smearing, with no zero-point, thermal or entropy terms and no spin–orbit coupling. They hold for this slab and coverage, and the slab's size wasn't varied for this case."], "doubts": ["Some of these results are doubtful; see the notes after them."], "reacting_bonds": {"site_and_mechanism": "at an OH bonded to one Si, with that group's own hydrogen", "bonds_to_form": ["H74–N111", "Hf84–O73"], "bonds_to_break": ["O73–H74"], "bonds_free_to_break_or_stay": ["Hf84–N111"]}, "outcome": "One saddle was found on the path. The path's largest rise is from the path's end to the products apart.", "values": [{"quantity": "barrier", "definition": "The energy of the saddle less that of the surface before the step. The path itself starts 0.18 eV above the latter, and no barrier between those two was calculated.", "eV": {"r²SCAN+rVV10": 0.18, "HSE06-D3(BJ)": 0.21, "rev-vdW-DF2": 0.19, "RPBE": 0.32, "ωB97M-V": 0.2}, "agreement": "The slab's 4 methods with dispersion span 0.03 eV, or 17% of r²SCAN+rVV10's value.", "zero_point_term_to_add_eV": {"r²SCAN+rVV10": -0.03}}, {"quantity": "reverse barrier", "definition": "The energy of the saddle less that of the path's end.", "eV": {"r²SCAN+rVV10": 1.16, "HSE06-D3(BJ)": 1.14, "rev-vdW-DF2": 1.1, "RPBE": 1.05, "ωB97M-V": 1.24}, "agreement": "The slab's 4 methods with dispersion span 0.14 eV, or 12% of r²SCAN+rVV10's value.", "zero_point_term_to_add_eV": {"r²SCAN+rVV10": -0.13}}, {"quantity": "largest rise", "definition": "Each method's own largest rise from one state to a later one, between the reactants and the products, among the states that it calculated. In r²SCAN+rVV10 it's from the path's end to the products apart.", "eV": {"r²SCAN+rVV10": 0.95, "HSE06-D3(BJ)": 0.9, "rev-vdW-DF2": 0.87, "RPBE": 0.32, "ωB97M-V": 1.03}, "agreement": "The slab's 4 methods with dispersion span 0.16 eV, or 17% of r²SCAN+rVV10's value."}, {"quantity": "reaction energy", "definition": "The energy of the products apart less that of the surface before the step. It's negative where the step releases energy. The surface after was relaxed from this path's end, and may not be in its lowest form.", "eV": {"r²SCAN+rVV10": -0.03, "HSE06-D3(BJ)": -0.04, "rev-vdW-DF2": -0.04, "RPBE": -0.86, "ωB97M-V": -0.02}, "agreement": "The slab's 4 methods with dispersion agree on the sign, and span 0.02 eV."}, {"quantity": "reaction energy to the lowest product found", "definition": "The same equation's energy, to the lowest product of a separate search over sites and conformers, which a learned potential proposed and DFT relaxed. No path to that product was calculated. This case's series take this value. Its route or site, before it relaxed: at an OH bonded to one Si, with that group's own hydrogen. In it O81 is bonded to Si55 and Hf84; Hf84 is bonded to O83, O81, N111 and N99.", "eV": {"r²SCAN+rVV10": -0.13, "HSE06-D3(BJ)": -0.15, "rev-vdW-DF2": -0.15, "RPBE": -0.95, "ωB97M-V": -0.12}, "agreement": "The slab's 4 methods with dispersion agree on the sign, and span 0.03 eV, or 23% of r²SCAN+rVV10's value. RPBE, without dispersion, has the same sign as r²SCAN+rVV10."}, {"quantity": "reaction energy before anything leaves", "definition": "The energy of the path's end less that of the surface before the step.", "eV": {"r²SCAN+rVV10": -0.98, "HSE06-D3(BJ)": -0.94, "rev-vdW-DF2": -0.91, "RPBE": -0.73, "ωB97M-V": -1.04}, "agreement": "The slab's 4 methods with dispersion agree on the sign, and span 0.13 eV, or 13% of r²SCAN+rVV10's value. RPBE, without dispersion, has the same sign as r²SCAN+rVV10.", "zero_point_term_to_add_eV": {"r²SCAN+rVV10": 0.1}}, {"quantity": "desorption energy of what leaves", "definition": "The energy of the products apart less that of the path's end. It includes the surface's relaxation afterwards, and no barrier to it was searched for.", "eV": {"r²SCAN+rVV10": 0.95, "HSE06-D3(BJ)": 0.9, "rev-vdW-DF2": 0.87, "RPBE": -0.14, "ωB97M-V": 1.03}, "agreement": "The slab's 4 methods with dispersion agree on the sign, and span 0.16 eV, or 17% of r²SCAN+rVV10's value. RPBE, without dispersion, has the opposite sign to r²SCAN+rVV10."}], "notes": ["No rate is given, since the barrier or the vibrations that were calculated don't support one."], "states": {"about": "All of these are r²SCAN+rVV10's, unless a key names another method. An atom's number is its place in the cell, and a bonded neighbour is any atom within about 1.3 times the sum of the covalent radii, which at a saddle can be a mere contact. Energies count from the surface before the step, with any arriving gas far away. An imaginary wavenumber is from DFT's curvature along a direction that the optimiser's model gave, so its size is a lower limit. Stiff vibrations are the harmonic ones above 1300 cm⁻¹, of the atoms around the reacting bonds alone. Bader's charges are left out where their basins were doubtful, and on a slab with covalent bonds between like atoms, where their signs can mislead. Löwdin's are on another scale, and are too positive by the electrons that their orbitals miss, as their mean shows. A slab's gap and edges are those of the whole thin slab at its k-points, surface states and underside included, so they aren't the material's own. Those points omit Γ, so they can overstate even the slab's gap, and serve only to compare states. Where a molecule has no bound empty level, its LUMO is a state of its box. The dipole is the whole cell's, and is positive where its positive end is on top.", "in_order": [{"state": "the surface before the step", "is": "a minimum", "energy_eV": 0.0, "lengths_Å": {"H74–N111": 7.09, "Hf84–O73": 4.92, "O73–H74": 0.96, "Hf84–N111": 2.06}, "bonded_neighbours_Å": {"O73": "H74 0.96, Si49 1.67", "H74": "O73 0.96", "Hf84": "O83 1.96, N87 2.01, N99 2.02, N111 2.06, C100 2.85", "N111": "C112 1.46, C110 1.47, Hf84 2.06"}, "loewdin_charges_e": {"O73": -0.74, "H74": 0.42, "Hf84": 1.37, "N111": -0.45, "mean of all atoms": 0.04}, "gap_eV": {"r²SCAN+rVV10": 1.53, "HSE06-D3(BJ)": 1.98}, "band_edges_from_the_vacuum_eV": {"r²SCAN+rVV10": {"highest_filled": -4.41, "lowest_empty": -2.88}, "HSE06-D3(BJ)": {"highest_filled": -4.71, "lowest_empty": -2.73}}, "dipole_e_Å": 0.55}, {"state": "the path's start", "is": "a minimum", "energy_eV": 0.18, "lengths_Å": {"H74–N111": 1.91, "Hf84–O73": 2.44, "O73–H74": 0.99, "Hf84–N111": 2.1}}, {"state": "the saddle", "is": "a saddle", "energy_eV": 0.18, "lengths_Å": {"H74–N111": 1.64, "Hf84–O73": 2.41, "O73–H74": 1.04, "Hf84–N111": 2.13}, "angles_deg": {"O73–H74–N111": 136, "Hf84–N111–H74": 77, "H74–O73–Hf84": 76, "N111–Hf84–O73": 66}, "imaginary_wavenumber_per_cm": 41, "bonded_neighbours_Å": {"O73": "H74 1.04, Si49 1.67, Hf84 2.41", "H74": "O73 1.04", "Hf84": "O83 1.99, O73 2.41, N87 2.03, N99 2.04, N111 2.13", "N111": "C112 1.46, C110 1.46, Hf84 2.13"}, "loewdin_charges_e": {"O73": -0.74, "H74": 0.37, "Hf84": 1.41, "N111": -0.46, "mean of all atoms": 0.04}, "gap_eV": {"r²SCAN+rVV10": 1.52, "HSE06-D3(BJ)": 1.97}, "dipole_e_Å": 0.4}, {"state": "the path's end", "is": "a minimum", "energy_eV": -0.98, "lengths_Å": {"H74–N111": 1.02, "Hf84–O73": 2.07, "O73–H74": 2.44, "Hf84–N111": 2.36}, "bonded_neighbours_Å": {"O73": "Si49 1.63, Hf84 2.07", "H74": "N111 1.02", "Hf84": "O83 1.98, O73 2.07, N87 2.03, N99 2.08, N111 2.36", "N111": "H74 1.02, C112 1.47, C110 1.49, Hf84 2.36"}, "loewdin_charges_e": {"O73": -0.8, "H74": 0.32, "Hf84": 1.44, "N111": -0.34, "mean of all atoms": 0.04}, "gap_eV": {"r²SCAN+rVV10": 1.5, "HSE06-D3(BJ)": 1.95}, "dipole_e_Å": 0.58}, {"state": "the surface after the step", "is": "a minimum", "lengths_Å": {"Hf84–O73": 1.98}, "stiff_vibrations_per_cm": [1443, 1478, 1508, 2952, 2996, 3079], "bonded_neighbours_Å": {"O73": "Si49 1.64, Hf84 1.98", "Hf84": "O83 1.98, O73 1.98, N87 2.01, N99 2.02"}, "loewdin_charges_e": {"O73": -0.75, "Hf84": 1.43, "mean of all atoms": 0.04}, "gap_eV": {"r²SCAN+rVV10": 1.52, "HSE06-D3(BJ)": 1.97}, "band_edges_from_the_vacuum_eV": {"r²SCAN+rVV10": {"highest_filled": -4.51, "lowest_empty": -2.99}, "HSE06-D3(BJ)": {"highest_filled": -4.81, "lowest_empty": -2.85}}, "dipole_e_Å": 0.47}, {"state": "the leaving gas", "is": "a molecule of C₃H₉N", "lengths_Å": {"H74–N111": 1.01}, "bonded_neighbours_Å": {"H74": "N111 1.01", "N111": "H74 1.01, C112 1.45, C110 1.45"}, "loewdin_charges_e": {"H74": 0.3, "N111": -0.41, "mean of all atoms": 0.04}, "homo_lumo_gap_eV": {"r²SCAN+rVV10": 5.15, "HSE06-D3(BJ)": 5.6}}]}, "structures": {"about": "Positions in Å of the reacting groups and the atoms that hold them, with the vacuum along +z. The slab is periodic in its plane, so two bonded atoms may be printed a cell apart. The minima and saddles are r²SCAN+rVV10's.", "the path's start": "Si49 3.19 4.87 14.91; O73 2.63 5.09 16.49; H74 1.90 5.73 16.68; O83 0.42 2.83 16.50; Hf84 1.34 3.71 18.03; N87 3.15 3.05 18.71; N99 0.17 2.85 19.46; C109 1.69 6.63 20.42; C110 1.58 6.78 18.90; N111 0.81 5.73 18.25; C112 -0.62 5.91 18.43; H113 2.25 7.46 20.86; H114 2.21 5.70 20.68; H115 0.70 6.60 20.89; H116 2.59 6.80 18.48; H117 1.14 7.76 18.66; H118 -0.96 6.86 18.01; H119 -0.94 5.87 19.49; H120 -1.18 5.12 17.91", "the saddle": "Si49 3.19 4.87 14.94; O73 2.68 5.05 16.52; H74 1.90 5.66 16.84; O83 0.44 2.79 16.52; Hf84 1.41 3.66 18.02; N87 3.19 2.92 18.68; N99 0.24 2.90 19.51; C109 1.59 6.45 20.47; C110 1.65 6.70 18.97; N111 0.92 5.73 18.16; C112 -0.52 5.92 18.21; H113 2.12 7.23 21.02; H114 2.05 5.49 20.72; H115 0.56 6.43 20.83; H116 2.70 6.71 18.65; H117 1.26 7.71 18.75; H118 -0.80 6.92 17.88; H119 -0.94 5.75 19.21; H120 -1.02 5.22 17.53", "the path's end": "Si49 3.14 4.89 14.98; O73 2.47 5.11 16.45; H74 0.68 6.67 17.04; O83 0.45 2.86 16.49; Hf84 1.28 4.11 17.80; N87 2.84 3.38 18.87; N99 -0.20 3.72 19.21; C109 2.09 6.83 20.05; C110 1.81 7.20 18.61; N111 0.71 6.39 18.02; C112 -0.60 6.73 18.61; H113 2.95 7.39 20.41; H114 2.32 5.77 20.15; H115 1.24 7.05 20.70; H116 2.69 7.03 17.99; H117 1.55 8.26 18.53; H118 -0.76 7.81 18.60; H119 -0.65 6.35 19.62; H120 -1.39 6.25 18.02"}, "notes_on_the_results": {"doubts": ["The step draws O83 and O73, which are to hold Hf84, from 4.0 to 3.2 Å apart. Its energies include any strain of that, and may be far lower at a closer pair."]}, "run_times": ["search for the lowest product with the learned potential PET-MAD and D3(BJ), 2 runs (120 to 133 atoms): 551 to 654 s each on 16 vCPUs (AMD EPYC, Intel Xeon).", "first guesses at the step's saddles with the learned potential PET-MAD and D3(BJ), 2 runs (120 to 133 atoms): 383 to 747 s each on 16 vCPUs (AMD EPYC, Intel Xeon).", "relaxations with a learned potential, and not DFT, 2 runs (107 to 120 atoms): 15 to 48 s each on one shared H100.", "checks of the proposed structures with the learned potential PET-MAD and D3(BJ), 3 runs (120 to 133 atoms): 93 to 160 s each on 8 vCPUs (AMD EPYC, Intel Xeon).", "r²SCAN+rVV10 relaxation in our DFT code, with the learned potential PET-MAD choosing the steps, 11 runs (84 to 120 atoms): 30 to 248 s each on 16 vCPUs (AMD EPYC, Intel Xeon).", "r²SCAN+rVV10 single point in our DFT code, with a search for lower electronic states, 14 runs (84 to 120 atoms): 52 to 284 s each on 16 vCPUs (AMD EPYC, Intel Xeon).", "r²SCAN+rVV10 relaxation of a molecule in our DFT code, with the learned potential PET-MAD choosing the steps (49 atoms): 60 s on 16 vCPUs (AMD EPYC).", "r²SCAN+rVV10 single point of a molecule in our DFT code, with a search for lower electronic states (49 atoms): 68 s on 16 vCPUs (AMD EPYC).", "search for the step's paths with the learned potential PET-MAD and D3(BJ) (120 atoms): 3,692 s on 16 vCPUs (AMD EPYC).", "searches for saddles and their ends with a learned potential, and not DFT, 3 runs (120 atoms): 38 to 262 s each on one shared H100.", "turning groups about their bonds, with no energies: 2 s on 4 vCPUs (AMD EPYC).", "a run of our DFT code that needed more memory (120 atoms): 6,310 s on 16 vCPUs (Intel Xeon).", "r²SCAN+rVV10 search for saddles and their ends in our DFT code, with the learned potential PET-MAD choosing the steps (120 atoms): 8,002 s on 32 vCPUs (AMD EPYC).", "r²SCAN+rVV10 relaxation of a molecule in our DFT code, with the learned potential PET-MAD choosing the steps, 2 runs (13 atoms): 34 to 94 s each on 8 vCPUs (AMD EPYC, Intel Xeon).", "r²SCAN+rVV10 single point of a molecule in our DFT code, with a search for lower electronic states, 2 runs (13 atoms): 31 to 69 s each on 8 vCPUs (AMD EPYC, Intel Xeon).", "rev-vdW-DF2 single point in our DFT code, with a search for lower electronic states, 2 runs (107 to 120 atoms): 83 to 117 s each on 16 vCPUs (AMD EPYC 9755, Intel Xeon).", "RPBE single point in our DFT code, with a search for lower electronic states, 2 runs (107 to 120 atoms): 93 to 132 s each on 16 vCPUs (AMD EPYC, Intel Xeon).", "HSE06-D3(BJ) single point in our DFT code, with a search for lower electronic states, 2 runs (107 to 120 atoms): 471 to 763 s each on 16 vCPUs (AMD EPYC, AMD EPYC 9755).", "ωB97M-V single point in our DFT code, with a search for lower electronic states, 2 runs (107 to 120 atoms): 1,489 to 3,069 s each on 16 vCPUs (AMD EPYC).", "rev-vdW-DF2 single point of a molecule in our DFT code, with a search for lower electronic states (13 atoms): 39 s on 8 vCPUs (AMD EPYC).", "RPBE single point of a molecule in our DFT code, with a search for lower electronic states (13 atoms): 20 s on 8 vCPUs (AMD EPYC).", "HSE06-D3(BJ) single point of a molecule in our DFT code, with a search for lower electronic states (13 atoms): 33 s on 8 vCPUs (AMD EPYC).", "ωB97M-V single point of a molecule in our DFT code, with a search for lower electronic states (13 atoms): 85 s on 8 vCPUs (AMD EPYC).", "rev-vdW-DF2 single points on 3 structures in our DFT code, with a search for lower electronic states (120 atoms): 348 s on 16 vCPUs (AMD EPYC 9755).", "RPBE single points on 3 structures in our DFT code, with a search for lower electronic states (120 atoms): 301 s on 16 vCPUs (AMD EPYC 9755).", "HSE06-D3(BJ) single points on 3 structures in our DFT code, with a search for lower electronic states (120 atoms): 1,825 s on 16 vCPUs (Intel Xeon).", "ωB97M-V single points on 3 structures in our DFT code, with a search for lower electronic states (120 atoms): 8,669 s on 16 vCPUs (AMD EPYC).", "r²SCAN+rVV10 force constants by finite differences in our DFT code, 4 runs (107 to 120 atoms): 1,002 to 2,211 s each on 16 vCPUs (AMD EPYC, Intel Xeon).", "r²SCAN+rVV10 force constants by finite differences in our DFT code (13 atoms): 264 s on 8 vCPUs (AMD EPYC)."]}